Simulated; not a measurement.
{"material": "amorphous Sb₂₇Ge₈Se₅₇Te₈", "nominal_atomic_percent": {"Ge": 8.0, "Sb": 27.0, "Se": 57.0, "Te": 8.0}, "how_its_cells_were_made": "A learned potential (a NEP) cooled 6 melts of about 100 atoms (starting temperature 1200 K) at 0.7 K/ps, under 0.3 GPa, and another, PET-MAD, annealed them. VASP, in r²SCAN+rVV10 without spin, then relaxed each glass's atoms and volume at 0 K. The melts were cooled under a load, which was chosen to bring six trial glasses near their measured densities. So fast a quench leaves more disorder than a real glass has, and the composition may really crystallise or unmix.", "cell": "Number 4 of 6. One cell's values scatter about the glass's.", "atoms_in_the_cell": {"Ge": 8, "Sb": 28, "Se": 58, "Te": 8}, "structure": {"method": "A learned potential's quench, last relaxed in r²SCAN+rVV10 by our DFT code.", "cubic_cell_side_angstrom": 14.759, "positions_angstrom": {"Ge": [[14.17, 2.18, 12.49], [4.08, 12.14, 4.61], [9.9, 0.2, 5.61], [2.31, 14.45, 12.01], [7.98, 4.26, 12.31], [2.78, 2.54, 6.26], [2.25, 2.46, 14.45], [6.83, 13.51, 6.98]], "Sb": [[12.23, 12.62, 2.85], [4.17, 6.83, 3.8], [5.38, 3.34, 8.76], [0.68, 10.54, 3.21], [14.1, 4.98, 8.73], [5.48, 6.36, 13.23], [10.24, 6.78, 13.39], [13.65, 2.77, 1.71], [1.0, 1.06, 8.8], [9.68, 4.83, 3.49], [11.19, 3.27, 6.55], [11.97, 7.45, 6.67], [8.36, 10.5, 0.87], [12.84, 6.53, 1.51], [14.57, 10.41, 7.09], [8.21, 9.69, 11.72], [7.95, 9.13, 5.23], [9.95, 14.2, 14.69], [13.25, 9.48, 10.69], [7.78, 12.59, 10.06], [1.93, 7.93, 9.48], [5.99, 13.56, 2.18], [7.12, 5.59, 6.63], [4.17, 2.96, 2.97], [6.69, 1.59, 14.31], [13.39, 14.49, 5.92], [2.41, 8.29, 0.54], [1.17, 12.03, 14.4]], "Se": [[10.9, 1.88, 4.26], [2.11, 3.49, 8.34], [3.83, 8.31, 11.38], [4.85, 7.89, 1.57], [0.28, 6.67, 10.91], [14.72, 9.79, 13.74], [1.31, 3.58, 12.56], [6.01, 11.31, 3.48], [8.96, 1.68, 0.81], [3.02, 10.76, 1.01], [4.58, 12.78, 6.83], [12.95, 2.52, 10.47], [12.17, 14.66, 1.31], [6.57, 5.65, 11.0], [13.69, 2.96, 6.77], [7.92, 3.74, 8.3], [10.07, 8.05, 11.06], [5.3, 11.68, 10.2], [1.67, 0.42, 6.34], [11.9, 5.41, 4.62], [11.12, 12.9, 5.37], [9.06, 12.79, 1.98], [6.85, 8.58, 13.65], [3.65, 0.69, 13.73], [12.54, 2.67, 14.1], [3.46, 13.82, 3.08], [10.85, 4.78, 1.19], [9.69, 10.99, 13.5], [5.09, 2.13, 6.4], [7.06, 13.85, 13.37], [13.32, 10.03, 4.77], [7.59, 14.73, 5.08], [6.88, 0.04, 8.97], [12.8, 6.82, 13.63], [3.56, 4.14, 0.72], [2.66, 12.15, 12.3], [5.86, 4.84, 3.52], [11.61, 5.87, 8.69], [12.21, 9.93, 8.25], [10.27, 4.53, 12.04], [10.47, 0.84, 7.77], [3.21, 0.19, 9.89], [0.89, 10.3, 9.93], [0.99, 7.96, 2.69], [2.12, 3.8, 4.35], [5.52, 8.26, 5.59], [7.39, 2.01, 11.85], [2.5, 10.48, 5.19], [14.72, 14.61, 12.29], [14.33, 12.98, 7.78], [4.82, 5.73, 7.81], [5.66, 12.38, 14.61], [8.33, 11.76, 7.6], [0.94, 1.23, 1.2], [0.17, 4.98, 1.44], [7.27, 4.81, 14.51], [14.5, 13.57, 3.73], [12.6, 11.82, 11.72]], "Te": [[12.97, 10.54, 0.84], [5.45, 9.2, 9.64], [0.05, 6.89, 6.71], [10.59, 8.97, 1.98], [11.45, 13.29, 9.92], [8.73, 7.78, 7.59], [11.06, 0.81, 11.29], [8.34, 7.4, 2.97]]}}, "density": {"method": "The volume that VASP's r²SCAN+rVV10 gave after the learned potential's quench.", "known_error": "It was about 4% under the measured density in 32 chalcogenide glasses and films.", "g_per_cm3": 4.95}, "thermal_conductivity": {"method": "Calculated by the harmonic theory of Allen and Feldman, in r²SCAN+rVV10 without spin, by our plane-wave PAW DFT code. That relaxed the cell's atoms again at its volume, to 0.003 eV/Å, and found its force constants by perturbation theory, at 300 eV and Γ. They were interpolated to 4×4×4 wavevectors, with the long-ranged forces of the Born charges. A mode's diffusivity sums its couplings to the others by the heat flux, and we gave that sum's delta function a Gaussian's standard deviation of 0.33 meV, which is four spacings of the lower half of the modes. The modes have Bose–Einstein statistics, and the structure is frozen at every temperature. Anharmonicity, the long free paths of sound waves, any electrons' heat and a film's interfaces are left out.", "known_error": "It usually reads low, and it failed its check on changes. For about 35 chalcogenide glasses and films at room temperature, it gave a median of about 0.75 of the measured value, and 0.6 to 1.15 for eight in ten. Most bulk selenides read about 0.7, as did Ge₂Sb₂Te₅, the best-measured film, while one laboratory's films and two Te-rich glasses mostly read high. It followed the changes among bulk Ge–Ga–Se glasses, but among like tellurides it did worse than assuming none. Other temperatures are unchecked, and many such glasses soften or crystallise below 600 K.", "at_300_k_w_per_m_k": 0.153, "along_x_y_and_z_at_300_k_w_per_m_k": [0.147, 0.168, 0.143], "by_temperature_w_per_m_k": {"100 K": 0.138, "150 K": 0.147, "200 K": 0.15, "250 K": 0.152, "300 K": 0.153, "400 K": 0.154, "500 K": 0.154, "600 K": 0.155}}, "dielectric_response": {"method": "Perturbation theory in r²SCAN+rVV10 by our DFT code, on one shifted k-point, with the ions' part from the harmonic modes at Γ. One soft mode can dominate that part in a cell.", "known_error": "These weren't checked against measurements, and defect levels in a quenched cell's gap can inflate them. In 99 chalcogenide cells the electronic constant was a median 6% above that of a method in VASP, and the static one 9%. In this cell, the program warned that the k-points may be too few for this response.", "electronic_dielectric_constant": 9.73, "static_dielectric_constant": 20.8, "mean_born_charges_e": {"Ge": 2.62, "Sb": 3.09, "Se": -1.79, "Te": -0.51}}, "run_times": ["r²SCAN+rVV10 relaxation, perturbation theory with a field and Allen–Feldman sums in our DFT code (102 atoms): 3,951 s on 16 vCPUs (AMD EPYC)."]}